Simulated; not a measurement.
{"formula": "LaC2", "space_group": "I4/mmm", "property": "formation and cohesive energy", "units": {"formation energy": "eV per atom", "cohesive energy": "eV per atom"}, "notes": ["The measured volume is a single paper's, mostly at room temperature, and other papers' can differ from it by 1 or 2%.", "These energies are for 0 K, without zero-point motion, and without spin–orbit coupling unless their method names it.", "The starting structure is a measured one from the Crystallography Open Database, with 3 atoms in the primitive cell.", "A method without structure_from relaxed the crystal itself. Its time sums all of its runs on this crystal, with any search of magnetic orders. A method with structure_from starts from that ground state, whose runs its time leaves out, and so does one with relaxed_again_from, which then relaxes the crystal by its own method. Runs on elements and free atoms, which many crystals share, are mostly left out too. Machines differ, so like runs' times can differ severalfold. K-points are counted before symmetry."], "calculated": {"learned potentials": [{"method": "MACE-MPA-0 (a learned potential that was trained on PBE), at its own relaxed structure and not DFT's", "program": "UPET 0.3.1; MACE 0.3.16; ASE 3.30", "values": {"formation energy": -0.169}, "vCPU_hours": 0.45, "longest_run": "The learned potentials MACE-MPA-0, PET-MAD, PET-OMat and PET-OMATPES, relaxation in each (44 atoms): 54 s on 4 vCPUs (Intel Xeon)", "time_is_shared_with": ["PET-MAD", "PET-OMATPES", "PET-OMat"]}, {"method": "PET-MAD (a learned potential that was trained on r²SCAN), at its own relaxed structure and not DFT's", "program": "UPET 0.3.1; MACE 0.3.16; ASE 3.30", "values": {"formation energy": -0.324}, "vCPU_hours": 0.45, "longest_run": "The learned potentials MACE-MPA-0, PET-MAD, PET-OMat and PET-OMATPES, relaxation in each (44 atoms): 54 s on 4 vCPUs (Intel Xeon)", "time_is_shared_with": ["PET-OMATPES", "PET-OMat", "MACE-MPA-0"]}, {"method": "PET-OMat (a learned potential that was trained on PBE), at its own relaxed structure and not DFT's", "program": "UPET 0.3.1; MACE 0.3.16; ASE 3.30", "values": {"formation energy": -0.173}, "vCPU_hours": 0.45, "longest_run": "The learned potentials MACE-MPA-0, PET-MAD, PET-OMat and PET-OMATPES, relaxation in each (44 atoms): 54 s on 4 vCPUs (Intel Xeon)", "time_is_shared_with": ["PET-MAD", "PET-OMATPES", "MACE-MPA-0"]}, {"method": "PET-OMATPES (a learned potential that was trained on r²SCAN), at its own relaxed structure and not DFT's", "program": "UPET 0.3.1; MACE 0.3.16; ASE 3.30", "values": {"formation energy": -0.34}, "vCPU_hours": 0.45, "longest_run": "The learned potentials MACE-MPA-0, PET-MAD, PET-OMat and PET-OMATPES, relaxation in each (44 atoms): 54 s on 4 vCPUs (Intel Xeon)", "time_is_shared_with": ["PET-MAD", "PET-OMat", "MACE-MPA-0"]}], "the local density approximation": [{"method": "LDA", "program": "our DFT code", "notes": ["Its PAW files were made for PBE, and in tests two programs' LDA formation energies typically differed by 0.01 eV per atom, and by 0.02 in oxides."], "values": {"formation energy": -0.103}, "volume_above_measured_percent": -4.9, "vCPU_hours": 0.04, "longest_run": "Our DFT code, LDA relaxation (3 atoms, 4,500 k-points, 5 steps): 17 s on 4 vCPUs (Intel Xeon)"}], "GGAs": [{"method": "BLYP", "program": "our DFT code", "values": {"formation energy": -0.299}, "volume_above_measured_percent": 6.0, "vCPU_hours": 0.034, "longest_run": "Our DFT code, BLYP relaxation (3 atoms, 3,888 k-points, 5 steps): 9 s on 4 vCPUs (AMD EPYC)"}, {"method": "PBE", "program": "VASP 6.6.1", "values": {"formation energy": -0.16}, "volume_above_measured_percent": 0.8}, {"method": "PBE", "program": "our DFT code", "values": {"formation energy": -0.161}, "volume_above_measured_percent": 0.9, "vCPU_hours": 0.049, "longest_run": "Our DFT code, PBE relaxation (3 atoms, 4,000 k-points, 5 steps): 13 s on 4 vCPUs (Intel Xeon)"}, {"method": "PBEsol", "program": "our DFT code", "values": {"formation energy": -0.126}, "volume_above_measured_percent": -2.8, "vCPU_hours": 0.034, "longest_run": "Our DFT code, PBEsol relaxation (3 atoms, 4,500 k-points, 5 steps): 8 s on 4 vCPUs (AMD EPYC)"}, {"method": "PBEsol", "program": "VASP 6.6.1", "values": {"formation energy": -0.127}, "volume_above_measured_percent": -2.8}, {"method": "revPBE", "program": "our DFT code", "values": {"formation energy": -0.162}, "volume_above_measured_percent": 2.8, "vCPU_hours": 0.031, "longest_run": "Our DFT code, revPBE relaxation (3 atoms, 4,000 k-points, 5 steps): 8 s on 4 vCPUs (AMD EPYC)"}, {"method": "RPBE", "program": "our DFT code", "values": {"formation energy": -0.165}, "volume_above_measured_percent": 3.5, "vCPU_hours": 0.033, "longest_run": "Our DFT code, RPBE relaxation (3 atoms, 4,000 k-points, 5 steps): 8 s on 4 vCPUs (AMD EPYC)"}], "GGAs with dispersion forces": [{"method": "BEEF-vdW", "program": "VASP 6.6.1", "values": {"formation energy": -0.243}, "volume_above_measured_percent": 2.2}, {"method": "optB86b-vdW", "program": "VASP 6.6.1", "values": {"formation energy": -0.246}, "volume_above_measured_percent": -1.1}, {"method": "optB88-vdW", "program": "VASP 6.6.1", "values": {"formation energy": -0.303}, "volume_above_measured_percent": 0.4}, {"method": "PBE+D3", "program": "our DFT code", "values": {"formation energy": -0.162}, "volume_above_measured_percent": -1.6, "vCPU_hours": 0.032, "longest_run": "Our DFT code, PBE+D3 relaxation (3 atoms, 4,500 k-points, 5 steps): 8 s on 4 vCPUs (AMD EPYC)"}, {"method": "rev-vdW-DF2", "program": "VASP 6.6.1", "values": {"formation energy": -0.242}, "volume_above_measured_percent": -0.9}, {"method": "revPBE+D3", "program": "our DFT code", "values": {"formation energy": -0.164}, "volume_above_measured_percent": -1.9, "vCPU_hours": 0.034, "longest_run": "Our DFT code, revPBE+D3 relaxation (3 atoms, 4,500 k-points, 5 steps): 8 s on 4 vCPUs (AMD EPYC)"}, {"method": "rVV10", "program": "VASP 6.6.1", "values": {"formation energy": -0.249}, "volume_above_measured_percent": 2.7}, {"method": "vdW-DF-cx", "program": "VASP 6.6.1", "values": {"formation energy": -0.224}, "volume_above_measured_percent": -2.2}, {"method": "vdW-DF2", "program": "VASP 6.6.1", "values": {"formation energy": -0.41}, "volume_above_measured_percent": 7.9}, {"method": "vdW-DF3-opt2", "program": "VASP 6.6.1", "values": {"formation energy": -0.236}, "volume_above_measured_percent": -1.3}, {"method": "BEEF-vdW, with its ensemble's spread", "program": "VASP 6.6.1", "relaxed_again_from": "r²SCAN", "uncertainty_of_the_calculation": {"formation energy": 0.15}, "values": {"formation energy": -0.243}}], "meta-GGAs": [{"method": "LAK", "program": "VASP 6.6.1", "values": {"formation energy": -0.253}, "volume_above_measured_percent": 4.6, "notes_on_the_results": {"notes": ["Its formation energy is from double hcp La (space group P6_3/mmc, antiferromagnetic in LAK, unlike the real metal) and graphite (space group P6_3/mmc)."]}}, {"method": "MS2", "program": "VASP 6.6.1", "values": {"formation energy": -0.2}, "volume_above_measured_percent": -0.8}, {"method": "revTPSS", "program": "VASP 6.6.1", "notes": ["In our tests this functional took one or more elements, which it isn't run on, to energies that seem too low by over 0.1 eV per atom. A compound could do the same."], "values": {"formation energy": -0.282}, "volume_above_measured_percent": -0.2}, {"method": "r²SCAN", "program": "our DFT code", "values": {"formation energy": -0.322, "cohesive energy": 6.71}, "volume_above_measured_percent": 1.1, "vCPU_hours": 0.072, "longest_run": "Our DFT code, r²SCAN single point with band energies (3 atoms, 800 k-points, bands at 349 k-points): 10 s on 4 vCPUs (Intel Xeon)"}, {"method": "r²SCAN", "program": "VASP 6.6.1", "values": {"formation energy": -0.319, "cohesive energy": 6.71}, "volume_above_measured_percent": 0.9}, {"method": "r²SCAN", "program": "ABINIT 10.8.3", "values": {"formation energy": -0.298}, "volume_above_measured_percent": 1.9}, {"method": "r²SCAN+D3", "program": "our DFT code", "values": {"formation energy": -0.319}, "volume_above_measured_percent": -0.1, "vCPU_hours": 0.061, "longest_run": "Our DFT code, r²SCAN+D3 relaxation (3 atoms, 800 k-points, 6 steps): 6 s on 4 vCPUs (Intel Xeon)"}, {"method": "r²SCAN+D4", "program": "our DFT code", "values": {"formation energy": -0.327}, "volume_above_measured_percent": 0.2, "vCPU_hours": 0.064, "longest_run": "Our DFT code, r²SCAN+D4 relaxation (3 atoms, 4,500 k-points, 5 steps): 9 s on 16 vCPUs (Intel Xeon)"}, {"method": "r²SCAN+rVV10", "program": "our DFT code", "values": {"formation energy": -0.331, "cohesive energy": 6.88}, "volume_above_measured_percent": 0.0, "vCPU_hours": 0.059, "longest_run": "Our DFT code, r²SCAN+rVV10 relaxation (3 atoms, 4,500 k-points, 5 steps): 7 s on 16 vCPUs (Intel Xeon)"}, {"method": "SCAN", "program": "VASP 6.6.1", "values": {"formation energy": -0.297}, "volume_above_measured_percent": 0.5}], "hybrid functionals": [{"method": "B3LYP", "program": "our DFT code", "values": {"formation energy": -0.332}, "volume_above_measured_percent": 4.1, "vCPU_hours": 0.87, "longest_run": "Our DFT code, B3LYP relaxation (3 atoms, 432 k-points, 6 steps): 3.0 min on 16 vCPUs (Intel Xeon)"}, {"method": "HSE06", "program": "our DFT code", "values": {"formation energy": -0.213}, "volume_above_measured_percent": 0.0, "vCPU_hours": 0.75, "longest_run": "Our DFT code, HSE06 relaxation (3 atoms, 432 k-points, 5 steps): 2.5 min on 16 vCPUs (Intel Xeon)"}, {"method": "HSE06", "program": "VASP 6.6.1", "values": {"formation energy": -0.216}, "volume_above_measured_percent": -0.1}, {"method": "HSE06+D3", "program": "our DFT code", "values": {"formation energy": -0.221}, "volume_above_measured_percent": -3.4, "vCPU_hours": 0.31, "longest_run": "Our DFT code, HSE06+D3 relaxation (3 atoms, 432 k-points, 5 steps): 54 s on 16 vCPUs (AMD EPYC)"}, {"method": "HSEsol", "program": "our DFT code", "values": {"formation energy": -0.197}, "volume_above_measured_percent": -2.3, "vCPU_hours": 0.74, "longest_run": "Our DFT code, HSEsol relaxation (3 atoms, 432 k-points, 5 steps): 2.5 min on 16 vCPUs (Intel Xeon)"}, {"method": "PBE0", "program": "our DFT code", "values": {"formation energy": -0.223}, "volume_above_measured_percent": 0.0, "vCPU_hours": 0.64, "longest_run": "Our DFT code, PBE0 relaxation (3 atoms, 432 k-points, 5 steps): 2.1 min on 16 vCPUs (Intel Xeon)"}, {"method": "r²SCAN0", "program": "our DFT code", "values": {"formation energy": -0.334}, "volume_above_measured_percent": 0.5, "vCPU_hours": 0.4, "longest_run": "Our DFT code, r²SCAN0 relaxation (3 atoms, 432 k-points, 5 steps): 75 s on 16 vCPUs (AMD EPYC)"}, {"method": "r²SCANh", "program": "our DFT code", "values": {"formation energy": -0.328}, "volume_above_measured_percent": 0.8, "vCPU_hours": 0.28, "longest_run": "Our DFT code, r²SCANh relaxation (3 atoms, 432 k-points, 5 steps): 47 s on 16 vCPUs (AMD EPYC)"}], "the RPA": [{"method": "RPA", "program": "VASP 6.6.1", "structure_from": "r²SCAN", "uncertainty_of_the_calculation": {"formation energy": 0.03}, "notes": ["The RPA's orbitals, r²SCAN's and not PBEsol's, were chosen here partly because they matched measured energies and volumes slightly better, in tests that may have included this crystal."], "values": {"formation energy": -0.28}}]}, "without_a_value": [{"methods": ["AM05 in VASP"], "why": "It ran, and gave no value of this that we count. Its report says: Elemental C couldn't be calculated in AM05, so there is no formation energy."}, {"methods": ["r²SCAN-L in VASP"], "why": "Our set-up doesn't run it."}, {"methods": ["OFR2 in VASP"], "why": "Our set-up doesn't run it."}, {"methods": ["AFQMC on cohesion, on r²SCAN in our DFT code"], "why": "Our set-up doesn't run it: AFQMC isn't set up for La, for want of an atomic dataset with which its Hartree–Fock and RPA parts are known to be sound."}, {"methods": ["diffusion Monte Carlo on cohesion, on r²SCAN in our DFT code"], "why": "Our set-up doesn't run it: As it's set up here, diffusion Monte Carlo takes only an insulator without moments, and this crystal isn't one."}]}